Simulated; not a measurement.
{"formula": "Ga2S3", "space_group": "I4_1md", "property": "Seebeck coefficient against doping and temperature", "of": {"carriers": "electrons"}, "method": {"name": "Boltzmann equation at a constant relaxation time, on HSE06's bands with spin–orbit coupling, as our own script fitted them to its levels and r²SCAN's", "program": "The DFT code and BoltzTraP2 26.3.1", "known_error": "In our only tests with gaps over 1 eV in r²SCAN, on three oxides and TiCoSb, whose gaps reach 2.2 eV, it fell short of all 14 measured coefficients, typically by a third."}, "notes": ["BoltzTraP2 interpolated the bands from 133 k-points that symmetry leaves distinct, and misses further points near the edges by about 1 meV.", "Each mass is that of one parabolic band with as many electrons and the same conductivity or Seebeck coefficient.", "The values without an axis are for grains of all orientations side by side.", "While one sign of carrier conducts, the coefficient depends on how the relaxation time changes with energy, and not on its length. The second set of values has scattering in proportion to the density of states, which in doped crystals missed measurements by more, nearly always falling short, and sometimes had the wrong sign.", "The highest power factor is sought among the dopings of 10¹⁷ to 10²¹ per cm³ that give the coefficient the carriers' own sign, and leave the Fermi level within 0.5 eV of the gap.", "Doping only moves the Fermi level in the static crystal's bands, which is crude at 10²¹ per cm³. Phonon drag and polarons are left out, and whether the crystal can be so doped or so heated isn't calculated.", "The remaining notes are on the crystal's structure and ground state.", "The gap in r²SCAN+rVV10 is typically 20 to 30% too narrow, by our tests."], "caution": "The crystal's structure or ground state is in some doubt; see the notes after the results.", "structure": {"cell": {"a": 6.737, "c": 10.522}, "sites": [["Ga", "8b", 0, 0.2333, 0], ["S", "4a", 0, 0, 0.6258], ["S", "8b", 0, 0.2493, 0.2165]], "relaxed_in": "r²SCAN+rVV10", "starting_structure": "a calculated one from the Alexandria database"}, "values": {"net_doping_per_cm3": [1e+18, 1e+19, 1e+20, 1e+21], "seebeck_coefficient_microvolt_per_K": {"300 K": [-408, -240, -138, -43], "600 K": [-589, -396, -223, -85], "900 K": [-668, -471, -281, -118]}, "seebeck_coefficient_with_scattering_by_density_of_states_microvolt_per_K": {"300 K": [-291, -110, -20, 4], "600 K": [-430, -237, -85, -15], "900 K": [-522, -326, -149, -37]}, "seebeck_coefficient_by_axis_microvolt_per_K": {"a": {"300 K": [-409, -241, -140, -44], "600 K": [-592, -399, -226, -89], "900 K": [-673, -476, -286, -124]}, "c": {"300 K": [-406, -238, -135, -40], "600 K": [-582, -388, -215, -73], "900 K": [-656, -459, -269, -102]}}, "conductivity_over_relaxation_time_1e18_per_ohm_m_s": {"300 K": [0.079, 0.75, 6.1, 43], "600 K": [0.059, 0.58, 5.3, 39], "900 K": [0.047, 0.47, 4.5, 34]}, "conductivity_over_relaxation_time_by_axis_1e18_per_ohm_m_s": {"a": {"300 K": [0.081, 0.77, 6.3, 47], "600 K": [0.061, 0.61, 5.6, 42], "900 K": [0.05, 0.5, 4.8, 38]}, "c": {"300 K": [0.075, 0.71, 5.6, 37], "600 K": [0.054, 0.53, 4.8, 32], "900 K": [0.041, 0.41, 3.9, 27]}}, "fermi_level_above_the_conduction_band_bottom_eV": {"300 K": [-0.04, 0.02, 0.12, 0.3], "600 K": [-0.18, -0.06, 0.07, 0.27], "900 K": [-0.36, -0.18, 0.0, 0.25]}, "conductivity_mass_in_electron_masses": {"300 K": [0.36, 0.38, 0.47, 0.65], "600 K": [0.48, 0.49, 0.53, 0.72], "900 K": [0.6, 0.6, 0.63, 0.82]}, "seebeck_mass_in_electron_masses": {"300 K": [0.51, 0.63, 1.2, 1.5], "600 K": [1.1, 1.1, 1.3, 1.5], "900 K": [1.3, 1.3, 1.4, 1.5]}, "highest_power_factor_over_relaxation_time_1e10_W_per_m_K2_s": {"300 K": 13, "600 K": 34, "900 K": 52}, "doping_at_that_power_factor_per_cm3": {"300 K": 2e+20, "600 K": 4e+20, "900 K": 5e+20}, "seebeck_coefficient_at_that_power_factor_microvolt_per_K": {"300 K": -104, "600 K": -138, "900 K": -157}, "gap_of_these_bands_eV": 3.73}, "ground_state": {"method": "r²SCAN+rVV10", "program": "dft", "energy_above_hull_meV_per_atom": 31, "magnetic_order": "none"}, "notes_on_the_results": {"notes": ["The bands are r²SCAN's, corrected by a fit to HSE06's own levels at 51 k-points. Near the edges the fit misses a point that is left out of it by about 7 meV, on average.", "The bands have a gap of 3.73 eV, against a gap of 3.13 eV in r²SCAN with spin–orbit coupling.", "Within 0.3 eV of their bottom, the conduction bands have minima at Γ (one valley) and at the zone-boundary point k = (0.5, 0, 0.5) (4 valleys, 0.09 eV higher). Here k is in the reciprocal axes of the conventional cell. Valleys with a barrier of under 15 meV between them count as one.", "The remaining notes are on the crystal's structure and ground state.", "The crystal lies 31 meV per atom above another structure of this formula, a measured one (COD 8101056) in space group Cc."]}, "run_times": {"this_property": ["r²SCAN single point, 2 runs (10 atoms): 9 s (75 k-points) and 12 s (200 k-points) on 4 vCPUs (AMD EPYC).", "r²SCAN single point with band energies, 2 runs (10 atoms, 75 k-points): 9 s (bands at 8 k-points) and 15 s (bands at 34 k-points) on 4 vCPUs (AMD EPYC).", "r²SCAN+SOC single point with band energies, 5 runs (10 atoms, 75 k-points): from 8 s (bands at 5 k-points) to 33 s (bands at 91 k-points) on 16 vCPUs (AMD EPYC), summing to 91 s.", "r²SCAN+SOC single point with band energies (10 atoms, 75 k-points, bands at 2 k-points): 18 s on 4 vCPUs (AMD EPYC).", "Gaussian-process model of a hybrid's correction to the bands, 3 runs: 1 to 3 s each on 4 vCPUs (Intel Xeon), summing to 6 s.", "HSE06+SOC single point with band energies, 2 runs (10 atoms, 16 k-points, light settings): 1.9 min (bands at 20 k-points) and 2.8 min (bands at 26 k-points) on 16 vCPUs (AMD EPYC).", "BoltzTraP2, band interpolation and Boltzmann transport (10 atoms, 20 bands, 133 irreducible k-points): 7 s on 4 vCPUs (Intel Xeon).", "BoltzTraP2, band interpolation and search for valleys (10 atoms, 20 bands, 133 irreducible k-points): 2 s on 4 vCPUs (Intel Xeon).", "Together these used 1.8 vCPU-hours."]}}